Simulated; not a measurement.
{"formula": "AuTeI", "space_group": "P2_1/c", "property": "the gap in a hybrid made for molecules, with unscreened exchange at long range", "method": {"name": "a long-range corrected hybrid, starting from the crystal as relaxed in r²SCAN+rVV10", "program": "dft", "settings": {"hybrid": "LC-wPBE"}, "run_in": "LC-ωPBE", "as_run": ["The DFT code calculated the crystal as relaxed in r²SCAN+rVV10, with no atom moved, in LC-ωPBE, which has no exact exchange at short range and 100% at long range, on PBE."], "in_general": "CAM-B3LYP (Yanai et al., 2004) and LC-ωPBE (Vydrov and Scuseria, 2006) lack a crystal's screening. Spin–orbit coupling and zero-point motion are left out. Allowing for those, in our tests CAM-B3LYP's gaps were 1 to 3 eV too wide in semiconductors and main-group oxides, and LC-ωPBE's 4 to 5, reaching 5 and 7 with partly filled d shells. CAM-B3LYP was within about 1 eV in alkali halides and alkaline-earth fluorides. The DFT code gives the levels and the moments. Our own scripts find the band edges, taking levels between the k-mesh's points from a like hybrid of shorter range.", "caveats": ["Spin–orbit coupling, which is left out, may narrow this gap. In our tests on 207 iodides, pooled over methods from PBE and r²SCAN to hybrids and G₀W₀, it took 0.2 eV off the gap in the median, and up to 0.5."]}, "notes": ["The DFT code calculated the crystal as relaxed in r²SCAN+rVV10, with no atom moved, in LC-ωPBE, which has no exact exchange at short range and 100% at long range, on PBE."], "values": {"band_gap_by_LC-ωPBE_in_eV": 5.15}, "structure": {"cell": {"a": 7.282, "b": 7.672, "c": 7.309, "beta": 105.5}, "sites": [["Au", "4e", 0.0312, 0.1372, 0.2663], ["Te", "4e", 0.1764, 0.634, 0.9862], ["I", "4e", 0.3214, 0.0899, 0.1063]], "relaxed_in": "r²SCAN+rVV10", "starting_structure": "a measured one from the Crystallography Open Database"}, "notes_on_the_results": {"notes": ["Band gap (LC-ωPBE): 5.15 eV, indirect, from Γ to a point near k = (0, 0.4, 0). The least direct gap is 5.29 eV, at a point near k = (0, 0.4, 0). Spin–orbit coupling, which is left out, may narrow this gap. In our tests on 207 iodides, pooled over methods from PBE and r²SCAN to hybrids and G₀W₀, it took 0.2 eV off the gap in the median, and up to 0.5. r²SCAN+rVV10's own gap is 1.05 eV, from a point near k = (0.17, 0, 0.17) to a point near k = (0, 0.4, 0), and its least direct gap is 1.12 eV. Here k is in the reciprocal axes of the conventional cell."]}, "run_times": {"this_calculation": ["LC-ωPBE single point (12 atoms, 40 k-points): 93 s on 32 vCPUs (AMD EPYC).", "The DFT code, double-range-separated hybrid single point with band energies (12 atoms, 40 k-points, bands at 10 k-points): 2.4 min on 32 vCPUs (AMD EPYC).", "Together these used 2.1 vCPU-hours."]}}